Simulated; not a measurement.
{"formula": "KCu4AsS4", "space_group": "P2_1", "property": "the gap and the moments in a hybrid functional", "method": {"name": "a hybrid functional, starting from the crystal as relaxed in r²SCAN", "program": "dft", "settings": {"hybrid": "PBE0"}, "run_in": "PBE0", "as_run": ["The DFT code calculated the crystal as relaxed in r²SCAN, with no atom moved, in PBE0, which has 25% exact exchange at every range, with the rest of exchange and correlation from PBE."], "in_general": "Bands and any moments are made self-consistent in the hybrid from the ground state's magnetic order, with atoms held and without spin–orbit coupling. The less a crystal screens, the more exact exchange it needs. In our tests against 125 nonmagnetic solids' measured gaps, HSE06 was mostly nearer where PBE0 gave under 5 eV, which averaged 0.5 too wide. PBE0 was nearer above. Beyond 6.5 eV both fell short. The DFT code gives the levels and the moments, and our own scripts find the band edges among them."}, "notes": ["The DFT code calculated the crystal as relaxed in r²SCAN, with no atom moved, in PBE0, which has 25% exact exchange at every range, with the rest of exchange and correlation from PBE."], "values": {"band_gap_by_PBE0_in_eV": 2.94}, "structure": {"cell": {"a": 6.498, "b": 6.388, "c": 9.571, "beta": 102.97}, "sites": [["K", "2a", 0.1749, 0, 0.1363], ["Cu", "2a", 0.1347, 0.4907, 0.3889], ["Cu", "2a", 0.2065, 0.143, 0.5462], ["Cu", "2a", 0.4242, 0.1156, 0.8739], ["Cu", "2a", 0.48, 0.8543, 0.514], ["As", "2a", 0.3014, 0.6392, 0.7474], ["S", "2a", 0.0375, 0.4421, 0.6017], ["S", "2a", 0.1138, 0.9059, 0.8082], ["S", "2a", 0.3438, 0.4379, 0.9481], ["S", "2a", 0.4391, 0.622, 0.341]], "relaxed_in": "r²SCAN", "starting_structure": "a measured one from the Crystallography Open Database"}, "notes_on_the_results": {"notes": ["Band gap (PBE0): 2.94 eV, indirect, from a point near k = (0.15, 0, −0.1) to the zone-boundary point k = (0, 0, 0.5). The least direct gap is 2.98 eV, at the zone-boundary point k = (0, 0, 0.5). r²SCAN's own gap is 1.43 eV, and its least direct gap is 1.47 eV. Here k is in the reciprocal axes of the conventional cell."]}, "run_times": {"this_calculation": ["PBE0 single point with band energies (20 atoms, 48 k-points, bands at 7 k-points): 3.1 min on 32 vCPUs (Intel Xeon)."]}}